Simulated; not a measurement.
{"formula": "Hf4C2AsP", "space_group": "P-6m2", "property": "Bader charges", "method": {"name": "r²SCAN, with Bader's analysis of the density", "program": "our DFT code", "known_error": "In our tests on over 100 crystals, our DFT code's and VASP's mean charges of an element differed by 0.01 e in the median, and by about 0.3 e at most, in perchlorates, where our DFT code's match a calculation with all the electrons."}, "notes": ["A Bader charge is not an oxidation state: in a salt it's usually smaller, and in an alloy it also counts how the atoms share the space.", "Our own script averages the atoms' charges, and gives any maximum of the density on a bond between two like atoms of a non-metal or metalloid to those atoms.", "Electrons between the atoms, as in an electride, count as an atom's unless the density has a maximum there.", "The values leave out spin–orbit coupling."], "structure": {"cell": {"a": 3.435, "c": 12.139}, "sites": [["Hf", "2g", 0, 0, 0.357], ["Hf", "2h", "1/3", "2/3", 0.1524], ["C", "2i", "2/3", "1/3", 0.2534], ["As", "1a", 0, 0, 0], ["P", "1d", "1/3", "2/3", 0.5]], "relaxed_in": "r²SCAN", "starting_structure": "a calculated one from the Open Quantum Materials Database"}, "values": {"mean_charges_e": {"Hf": 1.88, "C": -2.21, "As": -1.49, "P": -1.63}, "mean_basin_volumes_Å3": {"Hf": 12.4, "C": 15.1, "As": 22.9, "P": 21.5}}, "ground_state": {"method": "r²SCAN", "program": "our DFT code", "energy_above_hull_meV_per_atom": 50, "magnetic_order": "none"}, "run_times": {"this_property": ["Our DFT code, r²SCAN single point with Bader charges (8 atoms, 784 k-points): 30 s on 4 vCPUs (AMD EPYC)."]}}